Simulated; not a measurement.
{"material": "amorphous Ta₀.₈Nb₀.₂O₂.₅ on GaN", "family": "amorphous insulators on GaN and silicon carbide", "design": {"channel": "GaN", "host": "Ta", "guest": "Nb", "share": 0.2, "nitrogen": 0}, "what": "one cell of amorphous Ta₀.₈Nb₀.₂O₂.₅", "formula": "Nb6Ta24O75", "method": "Quenched from the melt with the learned potential PET-MAD, which also gave the vibrations, and relaxed with its cell in r²SCAN (our DFT code). The gap with vibrations is from one snapshot, so its difference from the gap at rest is noisy. A gap is at Γ. It passes over one filled level for every 20 anions, and up to as many empty ones that are spread over fewer than ten atoms. The optical permittivity is from r²SCAN in VASP.", "check_against_measurements": {"summary": "Barriers for holes were compared with 18 photoemission values from three groups, mostly of simple oxides on GaN. A change of insulator within one group's values was 0.63 eV off, against 1.03 eV for predicting no change, but among the metal oxides alone it was hardly better than predicting no change. Barriers for electrons failed the same check (1.6 eV off, no better than no change), and oxynitrides, the interface's own dipole and the other properties are unchecked.", "properties": {"barrier for holes": {"bar": "missed, with an error in a change of 0.63 eV, where 0.5 was allowed and predicting no change gives 1.03", "least_change_taken_as_resolved": "0.65 eV"}}, "failed": {"barrier for electrons": "an error in a change of 1.63 eV, against a bar of 0.50 and 1.60 for predicting no change"}}, "known_limit": "Against 12 measured cases on GaN and SiC, ten of this method's conduction edges were within about 0.8 eV, as often high as low. MgO's was about 3 eV too low, and that of an oxide of Al and Ti 1.5 eV too high. So a change in the barrier for electrons between insulators was no better than predicting none.", "caveats": ["By our own rule, a cell is partly crystallised if its cations' strongest Bragg peak is over half a perfect crystal's. Glassy ones have 0.15 to 0.4 of it, and some lie between.", "The hybrid's gaps of these glasses can miss those of real films by about 2 eV either way. Silica's is 9.9 eV against a measured 8.9 (Afanas'ev and Stesmans, 2000), and MgO's barriers on GaN are 2.3 eV for holes and 0.1 for electrons, against a measured 1.2 and 2.8 (Supardan and colleagues, 2019)."], "quench_ps": 13.8, "partly_crystallised": false, "density_g_cm3": 6.291, "optical_permittivity_zz": 4.048, "gap_ev": {"r2scan": 3.76, "hse06": 4.741, "dielectric_dependent_pbe0": 5.479, "dielectric_dependent_pbe0_with_vibrations": 5.072}, "cations": {"Nb": {"anions_around": 5.333, "median_bond_angstrom": 1.916}, "Ta": {"anions_around": 5.625, "median_bond_angstrom": 1.958}}, "largest_force_left_ev_angstrom": 0.025, "structure_from_learned_potential": {"lattice_angstrom": [[11.835, 0.0, 0.0], [0.0, 11.835, 0.0], [0.0, 0.0, 11.835]], "sites_fractional": [["Nb", 0.5805, 0.93, 0.7389], ["O", 0.0192, 0.634, 0.0386], ["O", 0.6348, 0.071, 0.647], ["Ta", 0.6061, 0.6369, 0.7656], ["O", 0.3496, 0.3492, 0.7207], ["O", 0.901, 0.55, 0.5055], ["O", 0.7248, 0.5968, 0.6665], ["O", 0.423, 0.2715, 0.1759], ["O", 0.9614, 0.7303, 0.3868], ["O", 0.9947, 0.1414, 0.2371], ["O", 0.1268, 0.2678, 0.9692], ["O", 0.534, 0.5086, 0.254], ["O", 0.7557, 0.1723, 0.83], ["O", 0.1993, 0.1887, 0.305], ["Ta", 0.671, 0.2922, 0.3529], ["Nb", 0.8407, 0.0457, 0.8703], ["O", 0.6581, 0.8495, 0.604], ["O", 0.4559, 0.8978, 0.6378], ["Nb", 0.4863, 0.3629, 0.8469], ["Ta", 0.8688, 0.516, 0.6566], ["O", 0.4589, 0.9867, 0.8379], ["Ta", 0.7242, 0.2296, 0.6791], ["Ta", 0.2181, 0.2927, 0.8392], ["O", 0.1513, 0.5912, 0.4854], ["O", 0.6747, 0.2263, 0.5212], ["O", 0.714, 0.6287, 0.8874], ["O", 0.3725, 0.5652, 0.4605], ["Ta", 0.0291, 0.1992, 0.074], ["O", 0.1536, 0.6254, 0.2877], ["O", 0.2674, 0.9491, 0.266], ["O", 0.3046, 0.3293, 0.4831], ["O", 0.856, 0.8878, 0.2472], ["Ta", 0.669, 0.0532, 0.4814], ["Ta", 0.8882, 0.8507, 0.0941], ["O", 0.497, 0.9367, 0.2038], ["O", 0.8243, 0.9703, 0.0159], ["O", 0.5541, 0.9521, 0.4389], ["O", 0.5046, 0.6745, 0.6372], ["O", 0.9832, 0.331, 0.1598], ["Ta", 0.9891, 0.4939, 0.1175], ["Nb", 0.5494, 0.525, 0.4109], ["O", 0.0274, 0.4748, 0.6667], ["Nb", 0.0248, 0.1384, 0.6442], ["Ta", 0.3531, 0.2728, 0.3333], ["Ta", 0.2983, 0.9708, 0.834], ["O", 0.6567, 0.3311, 0.1998], ["O", 0.5057, 0.323, 0.3749], ["Ta", 0.5266, 0.7917, 0.533], ["O", 0.4024, 0.1166, 0.3553], ["O", 0.5675, 0.368, 0.9852], ["Ta", 0.3564, 0.4398, 0.5846], ["Ta", 0.5142, 0.3904, 0.1368], ["Ta", 0.122, 0.8552, 0.5999], ["Ta", 0.4218, 0.9561, 0.3263], ["O", 0.0489, 0.8536, 0.1133], ["O", 0.2477, 0.1155, 0.8282], ["O", 0.236, 0.684, 0.0761], ["O", 0.2988, 0.4189, 0.2747], ["O", 0.7973, 0.3751, 0.6801], ["O", 0.2723, 0.5551, 0.6676], ["O", 0.2259, 0.8918, 0.9498], ["O", 0.9362, 0.5528, 0.2499], ["O", 0.9138, 0.1604, 0.986], ["O", 0.0516, 0.4104, 0.3729], ["O", 0.9713, 0.8843, 0.5554], ["O", 0.151, 0.6749, 0.862], ["O", 0.3989, 0.4944, 0.0781], ["O", 0.1481, 0.4728, 0.1077], ["Ta", 0.8657, 0.643, 0.9413], ["O", 0.594, 0.6725, 0.4297], ["O", 0.1961, 0.8092, 0.4715], ["O", 0.5746, 0.7864, 0.8134], ["O", 0.0526, 0.9644, 0.3529], ["O", 0.1354, 0.0749, 0.0949], ["O", 0.6562, 0.1303, 0.3406], ["O", 0.6841, 0.4451, 0.4208], ["O", 0.4001, 0.8065, 0.4186], ["O", 0.0215, 0.1984, 0.4849], ["O", 0.1243, 0.0291, 0.6028], ["O", 0.1723, 0.4431, 0.8361], ["O", 0.5073, 0.5183, 0.8127], ["O", 0.5095, 0.448, 0.566], ["O", 0.8385, 0.289, 0.3583], ["Ta", 0.1469, 0.0477, 0.251], ["Ta", 0.9905, 0.2672, 0.348], ["O", 0.9468, 0.7904, 0.932], ["O", 0.7346, 0.9495, 0.8066], ["O", 0.2365, 0.8877, 0.7175], ["O", 0.0859, 0.7152, 0.6607], ["Ta", 0.0217, 0.5732, 0.3949], ["O", 0.8731, 0.4899, 0.0057], ["Ta", 0.2785, 0.5459, 0.1693], ["Ta", 0.2702, 0.6766, 0.3969], ["O", 0.8007, 0.9787, 0.4526], ["Nb", 0.9262, 0.8817, 0.3955], ["O", 0.3604, 0.2947, 0.9203], ["O", 0.86, 0.1585, 0.6315], ["O", 0.9723, 0.0471, 0.7826], ["O", 0.9175, 0.6003, 0.7906], ["Ta", 0.1296, 0.7608, 0.9968], ["O", 0.5798, 0.2829, 0.7541], ["O", 0.8039, 0.7186, 0.0785], ["O", 0.3539, 0.6588, 0.262], ["Ta", 0.1326, 0.5747, 0.7379], ["O", 0.1075, 0.248, 0.7184]]}, "structure_after_r2scan": {"lattice_angstrom": [[11.428, 0.137, 0.44], [0.137, 11.706, -0.213], [0.44, -0.213, 12.06]], "sites_fractional": [["Nb", 0.5825, 0.9473, 0.7647], ["O", 0.0281, 0.624, 0.0326], ["O", 0.6199, 0.0895, 0.6699], ["Ta", 0.6022, 0.6493, 0.7839], ["O", 0.3305, 0.3291, 0.6868], ["O", 0.8957, 0.5569, 0.5064], ["O", 0.7304, 0.6202, 0.6787], ["O", 0.4361, 0.2508, 0.1774], ["O", 0.9461, 0.726, 0.3809], ["O", 0.0176, 0.115, 0.2245], ["O", 0.1427, 0.2696, 0.9601], ["O", 0.561, 0.53, 0.2586], ["O", 0.7706, 0.189, 0.8323], ["O", 0.186, 0.2426, 0.2745], ["Ta", 0.6826, 0.2857, 0.3527], ["Nb", 0.8474, 0.0607, 0.8768], ["O", 0.6381, 0.872, 0.6119], ["O", 0.4242, 0.9021, 0.6854], ["Nb", 0.5, 0.3888, 0.9049], ["Ta", 0.8694, 0.5209, 0.654], ["O", 0.4597, 0.0072, 0.8599], ["Ta", 0.7126, 0.2407, 0.6869], ["Ta", 0.2225, 0.2888, 0.812], ["O", 0.1489, 0.5816, 0.4736], ["O", 0.6641, 0.2335, 0.5336], ["O", 0.7161, 0.6246, 0.8954], ["O", 0.3817, 0.5648, 0.4506], ["Ta", 0.064, 0.1883, 0.0688], ["O", 0.1593, 0.6218, 0.2822], ["O", 0.2654, 0.9303, 0.2615], ["O", 0.296, 0.3395, 0.4622], ["O", 0.8526, 0.8877, 0.2453], ["Ta", 0.6417, 0.0618, 0.5001], ["Ta", 0.8756, 0.856, 0.0912], ["O", 0.5162, 0.9282, 0.2439], ["O", 0.8084, 0.972, 0.0201], ["O", 0.507, 0.9732, 0.4802], ["O", 0.4959, 0.6841, 0.6627], ["O", 0.995, 0.3189, 0.1558], ["Ta", 0.0012, 0.4813, 0.1114], ["Nb", 0.5651, 0.5316, 0.4128], ["O", 0.0295, 0.4636, 0.6469], ["Nb", 0.0211, 0.1388, 0.629], ["Ta", 0.338, 0.2679, 0.3167], ["Ta", 0.3031, 0.9616, 0.8058], ["O", 0.6773, 0.3234, 0.2045], ["O", 0.51, 0.3445, 0.353], ["Ta", 0.5078, 0.7975, 0.5583], ["O", 0.3721, 0.1166, 0.3595], ["O", 0.5896, 0.3491, 0.0188], ["Ta", 0.3574, 0.4331, 0.5716], ["Ta", 0.5208, 0.3878, 0.1735], ["Ta", 0.0966, 0.8497, 0.5995], ["Ta", 0.4065, 0.9529, 0.3463], ["O", 0.0576, 0.8641, 0.1168], ["O", 0.2544, 0.1117, 0.8029], ["O", 0.2494, 0.682, 0.0586], ["O", 0.3416, 0.4344, 0.2523], ["O", 0.7914, 0.3846, 0.6712], ["O", 0.271, 0.5534, 0.6545], ["O", 0.233, 0.8828, 0.9294], ["O", 0.9416, 0.548, 0.2409], ["O", 0.9502, 0.1318, 0.9877], ["O", 0.0331, 0.4073, 0.3708], ["O", 0.9438, 0.8838, 0.5543], ["O", 0.164, 0.6723, 0.8456], ["O", 0.4299, 0.4912, 0.065], ["O", 0.1671, 0.4711, 0.1093], ["Ta", 0.8671, 0.6303, 0.9495], ["O", 0.5954, 0.6837, 0.457], ["O", 0.1786, 0.8007, 0.4689], ["O", 0.5742, 0.7996, 0.8334], ["O", 0.0424, 0.9531, 0.3515], ["O", 0.1804, 0.0688, 0.0849], ["O", 0.6285, 0.1302, 0.3615], ["O", 0.7019, 0.4412, 0.4147], ["O", 0.3921, 0.8039, 0.4391], ["O", 0.0366, 0.199, 0.477], ["O", 0.12, 0.0211, 0.5807], ["O", 0.1585, 0.4393, 0.8218], ["O", 0.5016, 0.5371, 0.8425], ["O", 0.5166, 0.4503, 0.5593], ["O", 0.8482, 0.2504, 0.3455], ["Ta", 0.1266, 0.9784, 0.2067], ["Ta", 0.0149, 0.2526, 0.3383], ["O", 0.9612, 0.789, 0.9453], ["O", 0.7307, 0.9642, 0.8207], ["O", 0.1992, 0.8842, 0.7142], ["O", 0.0624, 0.7056, 0.6567], ["Ta", 0.0185, 0.5711, 0.3861], ["O", 0.8756, 0.4826, 0.0095], ["Ta", 0.2969, 0.5573, 0.1558], ["Ta", 0.2728, 0.6719, 0.3942], ["O", 0.7741, 0.979, 0.4518], ["Nb", 0.9083, 0.8795, 0.3978], ["O", 0.362, 0.314, 0.9012], ["O", 0.8553, 0.1596, 0.6264], ["O", 0.9662, 0.0386, 0.7685], ["O", 0.931, 0.5889, 0.7975], ["Ta", 0.1391, 0.7532, 0.9774], ["O", 0.5864, 0.3155, 0.7816], ["O", 0.7926, 0.7231, 0.0772], ["O", 0.3606, 0.6731, 0.2539], ["Ta", 0.1211, 0.567, 0.7275], ["O", 0.0959, 0.2427, 0.7158]]}, "run_times": ["r²SCAN and HSE06 on the channel's crystal in our DFT code (4 atoms): 11 s on 16 vCPUs (Intel Xeon).", "melt, quench and vibrations of the glass with PET-MAD, 6 runs (105 atoms): 1,730 to 3,274 s each on 4 vCPUs (AMD EPYC).", "r²SCAN relaxation of the glass in our DFT code, 6 runs (105 atoms): 394 to 1,027 s each on 16 vCPUs (Intel Xeon).", "levels of the glass in our DFT code, once with HSE06 and twice with dielectric-dependent PBE0, 6 runs (105 atoms): 296 to 383 s each on 16 vCPUs (AMD EPYC).", "melt and quench of the insulator on the channel with PET-MAD, 10 runs (282 atoms): 1,090 to 1,834 s each on 16 vCPUs (AMD EPYC, Intel Xeon).", "r²SCAN relaxation of the stack in our DFT code, 10 runs (372 atoms): 410 to 1,244 s each on 16 vCPUs (AMD EPYC, Intel Xeon)."]}